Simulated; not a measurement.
{"title": "On CaF₂(111), one Ca atom takes 1 Cl in exchange for the surface's halide", "sort": "ligand exchange", "process": "A model of a step in thermal atomic layer etching. Materials and reagents are varied systematically, so this pair needn't be a known or workable etch.", "surface": "CaF₂(111). The reacting atom is one of the top Ca atoms, chosen for its low coordination. It starts with 7 F as neighbours, of which no F is terminal.", "notation": "Each energy is that of its equation's right side less the left, so it's negative where energy is released. What isn't in square brackets is a gas.", "series": [{"series": "On fluorides and fluorinated surfaces, a metal atom takes 1 Cl in exchange for the surface's halide", "what_changes": "the surface", "here": "CaF₂(111)"}, {"series": "On the (111) face of a fluorite difluoride, a metal atom takes 1 Cl in exchange for the surface's halide", "what_changes": "the compound", "here": "CaF₂"}, {"series": "On CaF₂(111), one Ca atom takes 1 of an anionic ligand in exchange for the surface's halide", "what_changes": "the ligand", "here": "Cl"}, {"series": "On CaF₂(111), one Ca atom takes one Cl after another", "what_changes": "their number", "here": 1}], "method": {"slab": "The slab was cut from the crystal, at r²SCAN+rVV10's lattice, as a stoichiometric and nonpolar one whose ending the learned potential PET-MAD chose. Both its sides were relaxed in r²SCAN+rVV10 before its lowest atoms were held. For this record DFT relaxed all but the 24 held atoms of the slab's 108 (Ca₃₆F₇₂), in a periodic cell of 13.27 by 13.27 Å at 60° (1.52 nm²) that is 27.5 Å high.", "dft": "Plane-wave PAW DFT in our DFT code, with a cutoff of 570 eV (around which the plane waves fade out), the Γ point alone, Gaussian smearing of 0.02 eV and a dipole correction. Each gas is one molecule in a box, at the same cutoff. Structures were converged on r²SCAN+rVV10's own forces, to 0.03 eV/Å unless a doubt says otherwise, by our optimiser, in which a learned potential only chooses the next point. Each energy is then a single point with a search for lower electronic states, magnetic ones included. The values in HSE06-D3(BJ), rev-vdW-DF2, RPBE and ωB97M-V are such single points on r²SCAN+rVV10's structures, and not those methods' own minima or saddles. RPBE has no dispersion term, so can put a state that dispersion binds, as it does a large adsorbed molecule, far too high.", "search": "Each changed surface was searched with the potential PET-MAD-S 1.6, learned from r²SCAN without spin, with D3(BJ) added, in 144 to 480 relaxations from random starts, short hot dynamics, ligands placed anew and hops of anions. Only forms in which every ligand is whole and bonded to the reacting atom, and no other metal atom has moved by over 1.6 Å, were counted. Those counts include a deeper search, from new starts and with more moves of anions, for the surface without its Ca atom and 2 F. The vacancy was also searched without the limit on moves, which gained 0.1 eV at most. Molecules' shapes and spins were searched with the learned potential OrbMol-v2. DFT relaxed the lowest one or few of each, and its own lowest is given. A lower form may exist.", "crystal": "The bulk crystal is CaF₂ in the space group Fm-3m, relaxed in r²SCAN+rVV10, with a 7×7×7 mesh of k-points."}, "known_errors": ["This sort missed our check against the temperatures at which chlorosilanes and TiCl₄ begin to etch fluoride powders, which tests only an order. Over 17 cases, the energy of an atom's whole removal from one flat face in r²SCAN+rVV10 put 28 of 38 like pairs (74%) in the measured order, where the mark was 75% and chance gives 50%. Those cases rest on seven slabs, and no other ligand or sort of surface was tested.", "A search with twice the effort and another seed led DFT to a form of one of the changed surfaces over 0.1 eV lower in 11 of 46 repeated cases (by up to 1.33 eV). Those repeats were made without any deeper search. On halides, slabs with 1.5 to 2.1 times the atoms changed 12 cases' energies by 0.076 eV on average (2.1% of their mean size), and by at most 0.22. VASP, on the same structures and where it found the same total moments, changed 26 cases' energies by 0.035 eV on average (1.3% of their mean size), and by at most 0.18. A finer k-mesh changed 24 cases' energies by 0.007 eV on average (0.2% of their mean size), and by at most 0.08.", "With two or more ligands on the atom, one search alone can miss a far lower form. ", "Molecules and crystals passed our check of the changes between like cases, against measured or tabulated enthalpies, which include the vibrations that these energies lack. r²SCAN+rVV10's mean errors, with their shares of the enthalpies' mean size, were 0.17 eV (5%) for 19 sublimations of halides, 0.10 eV (9%) for 13 gaseous dimers and adducts, 0.31 eV (33%) for 9 gas reactions that each exchange two to four F for Cl (half of it from InF₃ alone) and 0.33 eV (35%) for 4 reactions that form gaseous acetylacetonates. In the first two groups its values mostly lie above the enthalpies. On r²SCAN+rVV10's structures the four shares were 4, 8, 50 and 52% in HSE06-D3(BJ); 11, 10, 39 and 46% in rev-vdW-DF2; 43, 42, 41 and 53% in RPBE; 4, 5, 35 and 24% in ωB97M-V.", "Energies are electronic ones, extrapolated to no smearing, with no zero-point, thermal or entropy terms and no spin–orbit coupling. They hold for this slab and coverage, and the slab's size wasn't varied for this case.", "These are differences between minima. No barrier was calculated, nor any decomposition of the ligands, and each gas is the one written molecule, though some would condense or form larger ones."], "values": [{"quantity": "energy to take up the last ligand from its acid", "definition": "[the starting surface] + HCl → [the surface with 1 Cl on its Ca atom and 1 F fewer] + HF", "eV": {"r²SCAN+rVV10": -0.19, "HSE06-D3(BJ)": -0.33, "rev-vdW-DF2": -0.11, "RPBE": 0.01, "ωB97M-V": -0.2}, "agreement": "The 4 methods with dispersion agree on the sign, and span 0.22 eV, or 116% of r²SCAN+rVV10's value."}, {"quantity": "energy for the atom to leave with its ligands", "definition": "[the surface with 1 Cl on its Ca atom and 1 F fewer] → [the surface without its Ca atom and 2 F] + CaFCl", "eV": {"r²SCAN+rVV10": 6.48, "HSE06-D3(BJ)": 6.46, "rev-vdW-DF2": 5.86, "RPBE": 4.54, "ωB97M-V": 6.56}, "agreement": "The 4 methods with dispersion agree on the sign, and span 0.70 eV, or 11% of r²SCAN+rVV10's value. RPBE, without dispersion, has the same sign as r²SCAN+rVV10."}, {"quantity": "energy for the atom to leave as its plain halide", "definition": "[the starting surface] → [the surface without its Ca atom and 2 F] + CaF₂", "eV": {"r²SCAN+rVV10": 6.55, "HSE06-D3(BJ)": 6.46, "rev-vdW-DF2": 5.92, "RPBE": 4.75, "ωB97M-V": 6.66}, "agreement": "The 4 methods with dispersion agree on the sign, and span 0.74 eV, or 11% of r²SCAN+rVV10's value. RPBE, without dispersion, has the same sign as r²SCAN+rVV10."}, {"quantity": "energy of the whole removal from this site", "definition": "[the starting surface] + HCl → [the surface without its Ca atom and 2 F] + CaFCl + HF", "eV": {"r²SCAN+rVV10": 6.29, "HSE06-D3(BJ)": 6.13, "rev-vdW-DF2": 5.75, "RPBE": 4.55, "ωB97M-V": 6.36}, "agreement": "The 4 methods with dispersion agree on the sign, and span 0.61 eV, or 10% of r²SCAN+rVV10's value. RPBE, without dispersion, has the same sign as r²SCAN+rVV10."}, {"quantity": "energy of the whole removal from the bulk crystal", "definition": "[one Ca atom's share of the bulk crystal] + HCl → CaFCl + HF", "eV": {"r²SCAN+rVV10": 4.35, "HSE06-D3(BJ)": 4.24, "rev-vdW-DF2": 3.96, "RPBE": 2.99, "ωB97M-V": 4.3}, "agreement": "The 4 methods with dispersion agree on the sign, and span 0.39 eV, or 9% of r²SCAN+rVV10's value. RPBE, without dispersion, has the same sign as r²SCAN+rVV10."}, {"quantity": "energy to take up the last ligand from another reagent", "definition": "[the starting surface] + SiCl₄ → [the surface with 1 Cl on its Ca atom and 1 F fewer] + SiFCl₃", "eV": {"r²SCAN+rVV10": -0.73, "HSE06-D3(BJ)": -0.76, "rev-vdW-DF2": -0.59, "RPBE": -0.45, "ωB97M-V": -0.72}, "agreement": "The 4 methods with dispersion agree on the sign, and span 0.17 eV, or 23% of r²SCAN+rVV10's value. RPBE, without dispersion, has the same sign as r²SCAN+rVV10."}, {"quantity": "energy of the whole removal from this site by that reagent", "definition": "[the starting surface] + SiCl₄ → [the surface without its Ca atom and 2 F] + CaFCl + SiFCl₃", "eV": {"r²SCAN+rVV10": 5.75, "HSE06-D3(BJ)": 5.69, "rev-vdW-DF2": 5.27, "RPBE": 4.09, "ωB97M-V": 5.84}, "agreement": "The 4 methods with dispersion agree on the sign, and span 0.57 eV, or 10% of r²SCAN+rVV10's value. RPBE, without dispersion, has the same sign as r²SCAN+rVV10."}], "states": {"about": "All of these are r²SCAN+rVV10's, unless a key names another method. An atom's number is its place in the cell, and a bonded neighbour is any atom within about 1.3 times the sum of the covalent radii. A slab's gap and edges are those of the whole thin slab at its k-points, surface states and underside included, so they aren't the material's own. Where a molecule has no bound empty level, its LUMO is a state of its box. The dipole is the whole cell's, and is positive where its positive end is on top. Numbers differ from state to state. Positions are those of the reacting atom, its ligands and their bonded neighbours, or of the atoms around a vacancy, with the vacuum along +z.", "each": [{"state": "the starting surface", "formula": "Ca₃₆F₇₂", "bonded_neighbours_Å": {"Ca16": "F64 2.33, F96 2.35, F65 2.35, F86 2.35, F84 2.35, F67 2.35, F87 2.35"}, "bonds_that_tie_it_to_the_surface_Å": {"Ca16": [2.33, 2.35, 2.35, 2.35, 2.35, 2.35, 2.35]}, "bader_charges_e": {"Ca16": 1.7}, "gap_eV": {"r²SCAN+rVV10": 7.54, "HSE06-D3(BJ)": 8.63}, "band_edges_from_the_vacuum_eV": {"r²SCAN+rVV10": {"highest_filled": -8.5, "lowest_empty": -0.96}, "HSE06-D3(BJ)": {"highest_filled": -9.56, "lowest_empty": -0.93}}, "dipole_e_Å": 0.03, "positions_Å": "Ca16 9.95 9.58 13.05; F64 9.95 9.58 10.71; F65 7.74 9.58 12.25; F67 11.06 7.66 12.26; F84 11.06 11.49 12.26; F86 8.85 7.66 13.84; F87 12.16 9.58 13.84; F96 8.85 11.49 13.85"}, {"state": "the surface with 1 Cl on its Ca atom and 1 F fewer", "formula": "Ca₃₆ClF₇₁", "bonded_neighbours_Å": {"Ca16": "F65 2.31, F86 2.31, F95 2.32, F64 2.34, F84 2.36, F67 2.36, Cl108 2.82"}, "bonds_that_tie_it_to_the_surface_Å": {"Ca16": [2.31, 2.31, 2.32, 2.34, 2.36, 2.36]}, "ligands'_bonds_to_metal_atoms_Å": ["Cl: Cl108–Ca16 2.82, Cl108–Ca24 2.82, Cl108–Ca34 2.81"], "rise_from_its_starting_place_Å": 0.01, "bader_charges_e": {"Ca16": 1.68, "Cl108": -0.82}, "gap_eV": {"r²SCAN+rVV10": 6.48, "HSE06-D3(BJ)": 7.15}, "band_edges_from_the_vacuum_eV": {"r²SCAN+rVV10": {"highest_filled": -7.69, "lowest_empty": -1.21}, "HSE06-D3(BJ)": {"highest_filled": -8.33, "lowest_empty": -1.18}}, "dipole_e_Å": -0.22, "positions_Å": "Ca16 9.85 9.58 13.06; Ca24 13.32 7.58 13.06; Ca34 13.32 11.58 13.06; F64 9.93 9.58 10.72; F65 7.69 9.58 12.25; F67 11.10 7.73 12.29; F84 11.09 11.43 12.30; F86 8.81 7.65 13.82; F95 8.81 11.50 13.82; Cl108 12.16 9.58 14.67"}, {"state": "HCl", "formula": "HCl", "bonded_neighbours_Å": {"H1": "Cl2 1.28"}, "bader_charges_e": {"H1": 0.29, "Cl2": -0.29}}, {"state": "HF", "formula": "HF", "bonded_neighbours_Å": {"H1": "F2 0.92"}, "bader_charges_e": {"H1": 0.72, "F2": -0.72}}, {"state": "the surface without its Ca atom and 2 F", "formula": "Ca₃₅F₇₀", "other_starts_relaxed_by_dft_lie_higher_by_eV": [0.26, 0.45], "bonded_neighbours_Å": {"F64": "Ca30 2.25, Ca35 2.25, Ca14 2.38", "F63": "Ca14 2.24, Ca31 2.25, Ca15 2.25", "F66": "Ca21 2.21, Ca23 2.29, Ca15 2.33", "F83": "Ca32 2.21, Ca33 2.29, Ca31 2.33", "F93": "Ca33 2.21, Ca23 2.21", "Ca23": "F93 2.21, F66 2.29, F84 2.37, F37 2.38, F44 2.39, F48 2.43, F86 2.49", "Ca33": "F93 2.21, F83 2.29, F85 2.37, F72 2.38, F44 2.39, F70 2.43, F92 2.49", "Ca35": "F71 2.22, F64 2.25, F74 2.26, F87 2.30, F78 2.31, F90 2.33"}, "gap_eV": {"r²SCAN+rVV10": 6.36, "HSE06-D3(BJ)": 7.39}, "dipole_e_Å": 0.2, "positions_Å": "Ca23 -0.04 7.70 13.10; Ca33 -0.04 11.45 13.10; Ca35 6.43 11.42 12.96; F63 9.95 9.58 10.56; F64 7.56 9.57 12.35; F66 -2.18 7.48 12.32; F83 -2.18 11.68 12.31; F93 -0.58 9.58 14.14"}, {"state": "CaFCl", "formula": "CaClF", "bonded_neighbours_Å": {"Ca1": "F2 1.96, Cl3 2.48"}, "bader_charges_e": {"Ca1": 1.64, "F2": -0.81, "Cl3": -0.83}, "homo_lumo_gap_eV": {"r²SCAN+rVV10": 5.05, "HSE06-D3(BJ)": 5.34}, "positions_Å": "Ca1 8.17 8.00 8.11; F2 6.64 7.01 7.37; Cl3 9.20 10.21 8.56"}, {"state": "CaF₂", "formula": "CaF₂", "bonded_neighbours_Å": {"Ca1": "F3 1.98, F2 1.98"}, "bader_charges_e": {"Ca1": 1.65, "F3": -0.82}}, {"state": "SiCl₄", "formula": "SiCl₄", "bonded_neighbours_Å": {"Si1": "Cl3 2.02, Cl2 2.02, Cl5 2.02, Cl4 2.02"}, "bader_charges_e": {"Si1": 3.03, "Cl5": -0.76}}, {"state": "SiFCl₃", "formula": "SiCl₃F", "bonded_neighbours_Å": {"Si1": "F2 1.57, Cl3 2.01, Cl4 2.01, Cl5 2.01"}, "bader_charges_e": {"Si1": 3.14, "F2": -0.86, "Cl5": -0.76}}]}, "run_times": ["r²SCAN+rVV10 relaxation in our DFT code, with the learned potential PET-MAD choosing the steps, 8 runs (105 to 108 atoms): 29 to 72 s each on 16 vCPUs (AMD EPYC).", "r²SCAN+rVV10 single point in our DFT code, with a search for lower electronic states, 8 runs (105 to 108 atoms): 48 to 102 s each on 16 vCPUs (AMD EPYC, Intel Xeon).", "search for low forms with the learned potential PET-MAD and D3(BJ), 5 runs (105 to 108 atoms): 1,207 to 3,940 s each on 16 vCPUs (AMD EPYC, Intel Xeon).", "search for low forms with the learned potential PET-MAD and D3(BJ) (108 atoms): 2,636 s on 32 vCPUs (AMD EPYC).", "rev-vdW-DF2 single point in our DFT code, with a search for lower electronic states, 4 runs (105 to 108 atoms): 33 to 65 s each on 16 vCPUs (AMD EPYC).", "RPBE single point in our DFT code, with a search for lower electronic states, 4 runs (105 to 108 atoms): 28 to 44 s each on 16 vCPUs (AMD EPYC, Intel Xeon).", "HSE06-D3(BJ) single point in our DFT code, with a search for lower electronic states (108 atoms): 13 s on one H100.", "ωB97M-V single point in our DFT code, with a search for lower electronic states, 3 runs (105 to 108 atoms): 31 to 35 s each on one H200.", "HSE06-D3(BJ) single point in our DFT code, with a search for lower electronic states (108 atoms): 501 s on 16 vCPUs (Intel Xeon).", "ωB97M-V single point in our DFT code, with a search for lower electronic states (108 atoms): 1,072 s on 16 vCPUs (AMD EPYC).", "search for a molecule's low forms with the learned potential OrbMol-v2, 6 runs (2 to 5 atoms): 8 to 18 s each on 8 vCPUs (AMD EPYC, Intel Xeon).", "r²SCAN+rVV10 relaxation of a molecule in our DFT code, with the learned potential OrbMol-v2 choosing the steps, 6 runs (2 to 5 atoms): 12 to 43 s each on 16 vCPUs (AMD EPYC, Intel Xeon).", "r²SCAN+rVV10 single point of a molecule in our DFT code, with a search for lower electronic states, 6 runs (2 to 5 atoms): 30 to 37 s each on 8 vCPUs (AMD EPYC).", "rev-vdW-DF2 single point of a molecule in our DFT code, with a search for lower electronic states, 6 runs (2 to 5 atoms): 18 to 26 s each on 8 vCPUs (AMD EPYC).", "RPBE single point of a molecule in our DFT code, with a search for lower electronic states, 6 runs (2 to 5 atoms): 9 to 14 s each on 8 vCPUs (AMD EPYC).", "HSE06-D3(BJ) single point of a molecule in our DFT code, with a search for lower electronic states, 6 runs (2 to 5 atoms): 17 to 31 s each on 8 vCPUs (AMD EPYC).", "ωB97M-V single point of a molecule in our DFT code, with a search for lower electronic states, 6 runs (2 to 5 atoms): 57 to 176 s each on 8 vCPUs (AMD EPYC, Intel Xeon).", "HSE06-D3(BJ) single point in our DFT code, with a search for lower electronic states, 2 runs (105 atoms): 15 to 19 s each on one H200.", "r²SCAN+rVV10 single point of the bulk crystal in our DFT code, with a search for lower electronic states (3 atoms): 4 s on 16 vCPUs (AMD EPYC).", "rev-vdW-DF2 single point of the bulk crystal in our DFT code, with a search for lower electronic states (3 atoms): 3 s on 16 vCPUs (AMD EPYC).", "RPBE single point of the bulk crystal in our DFT code, with a search for lower electronic states (3 atoms): 4 s on 16 vCPUs (AMD EPYC).", "HSE06-D3(BJ) single point of the bulk crystal in our DFT code, with a search for lower electronic states (3 atoms): 34 s on 16 vCPUs (AMD EPYC).", "ωB97M-V single point of the bulk crystal in our DFT code, with a search for lower electronic states (3 atoms): 17 s on one H200."]}